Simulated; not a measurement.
{"formula": "Al5Si", "space_group": "Cmmm", "property": "plasma frequency and Fermi velocity", "method": {"name": "r²SCAN", "program": "The DFT code and BoltzTraP2 26.3.1", "known_error": "In our tests on 28 metals, its plasma frequencies missed the measured ones by 13% in the median and were mostly too high, most of all in the magnets Fe and FeSn, at 1.7 and 2.6 times the measured."}, "notes": ["BoltzTraP2 interpolated the bands from 6562 irreducible k-points. The sums over the Fermi surface are at 300 K, without spin–orbit coupling. The plasma frequency is Drude's, unscreened. All electrons are taken to have one mean free path λ, which isn't calculated. Correlations that make electrons heavier are left out."], "values": {"plasma_frequency_eV": 10.87, "rms_fermi_velocity_1e5_m_per_s": 13.6, "resistivity_times_mean_free_path_1e-16_ohm_m2": 6.0, "lowest_plasma_frequency_eV": 10.63, "highest_plasma_frequency_eV": 11.01, "resistivity_times_mean_free_path_along_best_axis_1e-16_ohm_m2": 5.81, "resistivity_times_mean_free_path_along_worst_axis_1e-16_ohm_m2": 6.34}, "structure": {"cell": {"a": 3.966, "b": 11.783, "c": 3.981}, "sites": [["Al", "2a", 0, 0, 0], ["Al", "4i", 0, 0.3343, 0], ["Al", "4j", 0, 0.1661, 0.5], ["Si", "2c", 0.5, 0, 0.5]], "relaxed_in": "r²SCAN", "starting_structure": "a calculated one from the Alexandria database"}, "ground_state": {"method": "r²SCAN", "program": "dft", "energy_above_hull_meV_per_atom": 96, "magnetic_order": "none"}, "notes_on_the_results": {"notes": ["The plasma frequency is 11.01 eV along a, 10.96 along c and 10.63 along b, with a root mean square of 10.87. On their own k-mesh, these sums have 0.38 states per eV and atom at the Fermi level.", "The resistivity times λ is 5.81 × 10⁻¹⁶ Ω m² along a, 5.86 along c and 6.34 along b, with a harmonic mean of 6.00."]}, "run_times": {"this_property": ["r²SCAN single point with band energies, 5 runs (6 atoms, 480 k-points): from 8 s (bands at 136 k-points) to 12 s (bands at 320 k-points) on 4 vCPUs (AMD EPYC), summing to 49 s.", "r²SCAN single point with band energies, 6 runs (6 atoms, 480 k-points): from 5 s (bands at 342 k-points) to 18 s (bands at 2,412 k-points) on 16 vCPUs (AMD EPYC), summing to 67 s.", "BoltzTraP2, band interpolation and Boltzmann transport, 4 runs (6 atoms): from 11 s (5 bands, 136 irreducible k-points) to 41 s (6 bands, 2,412 irreducible k-points) on 4 vCPUs (Intel Xeon), summing to 77 s.", "BoltzTraP2, band interpolation and Boltzmann transport (6 atoms, 6 bands, 6,562 irreducible k-points): 2.4 min on 32 vCPUs (AMD EPYC).", "Together these used 1.7 vCPU-hours."]}}